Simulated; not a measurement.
{"series": "The Zr vacancy on Al3Zr (L12)", "what_changes": "the face", "about": "These values are gathered from the members' own records, and the series may have further members that aren't given here. A pair of members is compared in the methods that have both. The methods disagree on it if two put it in opposite orders, each by more than any stated margin, and it's otherwise too close to tell if one is within that margin. Signs are counted likewise. A percentage is null where the mean size is within the margin. Agreement between methods doesn't show that they're right.", "quantities": [{"quantity": "its migration barrier in the easiest direction, in eV", "methods_and_checks": ["Plane-wave DFT, on the structures of each member's meta-GGA, which began from a learned potential's search. PBEsol and RPBE are single points. A migration barrier is the highest saddle of the lowest route found on which the defect advances without end, over the lowest form that has the same atoms, which needn't lie on that route. The faces are bare and relaxed, and are ideal cuts unless a note says otherwise. A plane's energy here is the mean of an ideal cut's two sides, so a single face of another plane can be lower. This method missed its lab check. The main method differed from 11 measured barriers of a metal's own adatom, on faces of Al, Cu, Ir, Rh and W, by 22% on average (9 too high), and gave no value for 1 more. Our limit for passing is 20%. Vacancies, formation energies and compounds' faces are unchecked."], "members": [{"member": "(100)", "note": "Its cell has 80 sites. Some of its structures, but not all, have moments on the slab's held underside, and their magnetism lowers them by up to 0.09 eV in r²SCAN. So that much of its energies' differences may not be the defect's own. The search found other magnetic states, lower by up to 0.09 eV in r²SCAN. Their energies are used, but their structures weren't relaxed again. r²SCAN tends to overstate metals' magnetism.", "r²SCAN": 3.07, "PBEsol": 2.86, "RPBE": 2.78}, {"member": "(110)", "note": "Its cell has 84 sites.", "r²SCAN": 2.93, "PBEsol": 2.71, "RPBE": 2.55}], "agreement": {"margin": 0.05, "all methods": {"on_each_member's_sign": {"agree": 2, "disagree": 0}, "on_each_pair's_order": {"agree": 1, "disagree": 0}}, "PBEsol against r²SCAN": {"on_each_member's_sign": {"agree": 2, "disagree": 0}, "on_each_pair's_order": {"agree": 1, "disagree": 0}, "mean_difference": -0.215, "mean_absolute_difference_as_percent_of_the_mean_size": 7.2, "mean_absolute_difference_in_changes_between_members_as_percent_of_their_mean_size": 7.1}, "RPBE against r²SCAN": {"on_each_member's_sign": {"agree": 2, "disagree": 0}, "on_each_pair's_order": {"agree": 1, "disagree": 0}, "mean_difference": -0.335, "mean_absolute_difference_as_percent_of_the_mean_size": 11.2, "mean_absolute_difference_in_changes_between_members_as_percent_of_their_mean_size": 64.3}}}, {"quantity": "its activation energy in the easiest direction, with its effective formation from the bulk at the exact composition, in eV", "methods_and_checks": ["Plane-wave DFT, on the structures of each member's meta-GGA, which began from a learned potential's search. PBEsol and RPBE are single points. A migration barrier is the highest saddle of the lowest route found on which the defect advances without end, over the lowest form that has the same atoms, which needn't lie on that route. The faces are bare and relaxed, and are ideal cuts unless a note says otherwise. A plane's energy here is the mean of an ideal cut's two sides, so a single face of another plane can be lower. This method missed its lab check. The main method differed from 11 measured barriers of a metal's own adatom, on faces of Al, Cu, Ir, Rh and W, by 22% on average (9 too high), and gave no value for 1 more. Our limit for passing is 20%. Vacancies, formation energies and compounds' faces are unchecked."], "members": [{"member": "(100)", "note": "Its cell has 80 sites. Some of its structures, but not all, have moments on the slab's held underside, and their magnetism lowers them by up to 0.09 eV in r²SCAN. So that much of its energies' differences may not be the defect's own. The search found other magnetic states, lower by up to 0.09 eV in r²SCAN. Their energies are used, but their structures weren't relaxed again. r²SCAN tends to overstate metals' magnetism.", "r²SCAN": 3.7, "PBEsol": 3.52, "RPBE": 3.37}, {"member": "(110)", "note": "Its cell has 84 sites.", "r²SCAN": 4.32, "PBEsol": 4.17, "RPBE": 3.82}], "agreement": {"margin": 0.05, "all methods": {"on_each_member's_sign": {"agree": 2, "disagree": 0}, "on_each_pair's_order": {"agree": 1, "disagree": 0}}, "PBEsol against r²SCAN": {"on_each_member's_sign": {"agree": 2, "disagree": 0}, "on_each_pair's_order": {"agree": 1, "disagree": 0}, "mean_difference": -0.165, "mean_absolute_difference_as_percent_of_the_mean_size": 4.1, "mean_absolute_difference_in_changes_between_members_as_percent_of_their_mean_size": 4.8}, "RPBE against r²SCAN": {"on_each_member's_sign": {"agree": 2, "disagree": 0}, "on_each_pair's_order": {"agree": 1, "disagree": 0}, "mean_difference": -0.415, "mean_absolute_difference_as_percent_of_the_mean_size": 10.3, "mean_absolute_difference_in_changes_between_members_as_percent_of_their_mean_size": 27.4}}}]}